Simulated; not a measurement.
{"formula": "NaIO3", "space_group": "P6_3", "property": "spin–orbit splittings at the band edges", "method": {"name": "r²SCAN with spin–orbit coupling", "program": "dft", "known_error": "In our tests on 11 semiconductors with no atom heavier than tellurium, r²SCAN's split-off energies were typically 5% under the measured ones (in Carrier and Wei, arXiv:cond-mat/0403409), while its gaps are usually too narrow, and its spin splittings have had only one test against measurement (Sakano et al., arXiv:1205.3005)."}, "notes": ["The bands, and so the gap, were made self-consistent with spin–orbit coupling, with no atom moved.", "Coordinates of k are in the reciprocal axes of the conventional cell.", "The remaining notes are on the crystal's structure and ground state.", "The gap in r²SCAN is typically 20 to 30% too narrow, by our tests."], "values": {"r²SCAN_gap_without_the_coupling_eV": 4.5, "r²SCAN_gap_with_the_coupling_eV": 4.43, "valence_top_at": "near k = (0.08, 0.08, 0)", "conduction_bottom_at": "near k = (0, 0, 0.38)", "valence_spin_splitting_meV": 9, "valence_spin_splitting_coefficient_α_eV_Å": "under 0.05", "conduction_spin_splitting_meV": 270, "conduction_spin_splitting_coefficient_α_eV_Å": 1.0}, "structure": {"cell": {"a": 5.8, "c": 5.698}, "sites": [["Na", "2a", 0, 0, 0], ["I", "2b", "1/3", "2/3", 0.1113], ["O", "6c", 0.0991, 0.7394, 0.2545]], "relaxed_in": "r²SCAN", "starting_structure": "a calculated one from the Alexandria database"}, "ground_state": {"method": "r²SCAN", "program": "dft", "energy_above_hull_meV_per_atom": 30, "magnetic_order": "none"}, "notes_on_the_results": {"notes": ["Without the coupling, neither edge is a threefold level that lies clear of the other bands, so no split-off energy is given.", "Spins at the valence edge: the band's two branches lie 9.3 meV apart. The edge lies 0.180 Å⁻¹ from Γ, where time reversal makes them meet, and 4.6 meV higher than the band there. Near Γ they have no splitting that is linear in k, or one with a coefficient under 0.05 eV Å. The fit gives about 0.029, which is too small to be resolved here.", "Spins at the conduction edge: the band's two branches lie 270 meV apart. The edge lies 0.138 Å⁻¹ from A, where time reversal makes them meet, and 64 meV lower than the band there. Near A they part by 2αk, with a linear coefficient α of 1.02 eV Å along [0 0 1] and next to nothing across it. The spins keep mostly to one axis, along [0 0 1]. Their component along it makes up 100% of their squared length, with each direction of k weighted by its splitting squared. Rashba's pattern makes up 0% of the spins' squared length, with the same weights.", "The remaining notes are on the crystal's structure and ground state.", "The crystal lies 30 meV per atom above another structure of this formula, a measured one (COD 1530853) in space group Pnma."]}, "run_times": {"this_property": ["r²SCAN+SOC single point with band energies (10 atoms, 4×4×4 k-mesh, with a search for the band edges over many further k-points): 10 s on 16 vCPUs (Intel Xeon)."]}}